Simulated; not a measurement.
{"property": "capture of carriers at a defect's level", "host": "β-Si₃N₄", "formula": "Si3N4", "space_group": "P6_3/m", "defect": "Si on a site of N next to a vacancy of N", "symbol": "Si_N–v_N", "level": "(-1/-2)", "series": ["Capture at the levels of Si_N–v_N in β-Si₃N₄", "Capture at the (-1/-2) level of Si_N in β-Si₃N₄, alone and with a neighbouring defect", "Capture at the (-1/-2) level of v_N in β-Si₃N₄, alone and with a neighbouring defect"], "method": "Every value is calculated by DFT, and not measured, in our plane-wave PAW DFT code. Each is under its method's name: the screened hybrid HSE06; DD-r²SCAN, which is r²SCAN with a share of 1/ε∞ = 0.248 of unscreened exact exchange; the middle-range hybrid HISS; or plain r²SCAN, whose gap is too narrow. The cell has 168 sites, on r²SCAN's lattice, with one mean-value k-point and smooth cutoffs centred on 480 eV (HSE06 and HISS) and 510 eV (DD-r²SCAN and r²SCAN). Each charge's start came from a search of many sites, shapes and spins in r²SCAN and HSE06, on an earlier build. HSE06 relaxed those starts. To find two states that a downhill path joins, one charge's structure is then given the other charge and relaxed. Each method relaxed both states at those spins, and followed each along the line through the minima, with closed shells kept unpolarised. Lower electronic states were searched for at both minima's structures, and not at the other points. The points take a looser SCF tolerance than the default, which moved a test's energy by under 0.2 meV. Where the carrier leaves its orbital on the defect, the difference of the two curves is extended as a straight line. Levels have Kumagai and Oba's correction (Phys. Rev. B 89, 195205), and count from that method's own band edges. The ions beyond the cell are added, as a second vibration that a point charge displaces, to the relaxation energies, Huang–Rhys factors, light, barriers and cross-sections. Cross-sections follow Alkauskas, Yan and Van de Walle (Phys. Rev. B 90, 075202), on each method's anharmonic curves. All take HSE06's electron–phonon coupling with the bands within 26 meV of the edge, uncorrected for the cell's charge, and a point charge's Sommerfeld factor at HSE06's harmonic mean mass. That analysis is by our own code. There is no spin–orbit coupling, dispersion term, vibrational entropy or narrowing of the gap by vibrations.", "lab_check": {"result": "This kind missed most of the marks that were set before it was compared with measurements. Only its levels passed. The figures are HSE06's, mostly for Si, Ge and GaN, and no gate oxide or silicon nitride was checked.", "levels": "Passed in HSE06 and DD-r²SCAN, and missed in the other two. 55 of 57 were found, and missed by 0.13 eV on average (10% of the gap), and by up to 0.67. DD-r²SCAN's missed by 0.13, HISS's by 0.18 and r²SCAN's by 0.28. Differences within a host missed by 0.14 eV, which is 90% of their mean size, though those over 0.2 eV had the right sign in 93% of pairs. The only three in oxides (Ga₂O₃ and ZnO) were all about 0.4 eV too shallow (34 to 71% of their depth). HSE06's gaps of GaN and AlN are 8% too narrow, and the other hybrids' 5 to 16% too wide. Oxides' gaps may be further off.", "relaxation_energies": "Missed. 20 were too large by 0.17 eV on average (53% of the measured mean), as an offset and not a factor, and the other hybrids' were larger still. In GaN about 0.07 eV of that comes from how the measured ones are defined. Changes within a host were good to 28%, and those over 0.1 eV had the right sign in 96% of pairs. Ten phonon energies were 37% too low, largely as they leave out the ions beyond the cell.", "light": "Missed. All 16 energies were too low, by 0.45 eV on average (17%; DD-r²SCAN's missed by 12% and HISS's by 11%) and by up to 1.3 in ZnO, though changes over 0.2 eV within a host all had the right sign. Ten widths in GaN were within 11% on average, but their order was unreliable.", "cross_sections": "Missed badly. 30 of 44 got a value. The 16 that release under three times their relaxation energy were off by a median factor of 10, and by up to 10⁵. The other 14 were off by a median factor of about 6,000, and by up to 10¹⁰ or more, nearly all too low, as were all 7 at attractive centres.", "barriers": "Missed. The cross-sections' own had a value for only 11, which missed by 0.02 eV on average, or as much as their size. Of the 16 classical barriers on the curves, 8 were under 0.1 eV, and the rest were 0.12 to 2.3 eV. So a high barrier or a small cross-section here doesn't show that the real capture is slow."}, "known_error": "A random sample, of 69 levels of 25 defects, was repeated in HSE06 in a cell about twice as large, at one k-point. In gaps over 2 eV the levels moved by 0.3% of the gap on average, the relaxation energies by 1.5% of their mean and the barriers by 5% of theirs. In narrower gaps those were 1.3%, 7% and 27%, the last mostly in a few cases. Cross-sections typically moved under twofold, but at worst by over 10⁵ (in Ge). By the later, fuller set of those repeats, about one in nine distances between the minima, and one in seven Huang–Rhys factors, moved by 10% or more. Searching 26 crossings in all coordinates changed their barriers by about 20% of their mean, and lowered 5 by over 0.1 eV. In a small cell, VASP's HSE06 repeated 172 sums of the two relaxation energies to 0.3% of their mean in the wider gaps, and to 0.5% in the narrower. In one more it ended in another electronic state, and was 55% higher. A barrier that rests on an extended curve is rough. Searching 61 defects again, with three times the random moves, found a lower state at 7 of their 183 stable charges (4%).", "definitions": "Q is the mass-weighted distance along the straight line from the higher charge's minimum (x = 0) to the lower's (x = 1). A charge's relaxation energy is its energy at the other's structure above its own minimum. Its phonon energy is from the cell's curvature along Q about that minimum, and its Huang–Rhys factor counts the phonons in its relaxation. A barrier on the curves is the least classical energy at which the two states meet, with the carrier at its band's edge. Tunnelling or a crossing off the line can make a real activation energy far lower, and a repulsive centre's field adds to it. Marcus's is (released − λ)²/4λ, for the mean relaxation energy λ, where the two are within twofold. A capture is inverted if it releases more than the final charge's relaxation energy. Light's energies are vertical ones, between the level and that band's edge. They're given where they lie in the gap and both charges keep the carrier on the defect, and don't show that it glows. A width is at half height, for a Gaussian. It takes one vibration along the line for all those in the cell, and so is narrower than they would give wherever soft and stiff ones both take part. A cross-section is for direct capture by many phonons alone, into one final structure, and is the coefficient over √(3kT/m), with the density-of-states mass. It leaves out capture through excited or hydrogen-like states, other vibrations, Auger capture and light, so a real one can be far larger. The carrier is taken to be in its band, though many oxides trap holes by themselves. A host's atom between the sites, with an empty site beside it, has sometimes just swung aside by about 1 Å, with its bonds whole. A small v is a vacancy.", "notes_with_values_in_HSE06_unless_they_name_another_method": ["Some of these results are doubtful; see the notes after them."], "band_gap_eV": {"HSE06": 5.77, "DD-r²SCAN": 6.95, "HISS": 6.62, "r²SCAN": 4.99}, "level_above_valence_band_eV": {"HSE06": 3.6, "DD-r²SCAN": 4.31, "HISS": 4.26, "r²SCAN": 3.05}, "distance_between_the_minima_u½Å": {"HSE06": 1.82, "DD-r²SCAN": 1.81, "HISS": 1.88, "r²SCAN": 1.76}, "longest_move_of_an_atom_Å": {"HSE06": 0.18, "DD-r²SCAN": 0.18, "HISS": 0.19, "r²SCAN": 0.17}, "part_of_each_relaxation_energy_from_ions_beyond_the_cell_eV": 0.21, "states": [{"charge": -1, "net_spin_μB": 1, "structure_in_HSE06": "One Si lies between the sites, with 4 Si at 2.17 to 2.54 Å and 1 N at 2.80 Å. A 3-fold site of N is empty, 1.11 Å from the Si. A 3-fold site of N is empty, 2.25 Å from the Si. The two empty sites are 2.81 Å apart. Of the host's other atoms, these have drawn together: Si–Si from 3.05 to 2.48 Å.", "relaxation_energy_eV": {"HSE06": 0.78, "DD-r²SCAN": 0.83, "HISS": 0.86, "r²SCAN": 0.76}, "phonon_energy_meV": {"HSE06": 38, "DD-r²SCAN": 40, "HISS": 40, "r²SCAN": 39}, "Huang_Rhys_factor": {"HSE06": 17.0, "DD-r²SCAN": 17.0, "HISS": 18.0, "r²SCAN": 16.0}}, {"charge": -2, "net_spin_μB": 0, "structure_in_HSE06": "One Si lies between the sites, with 4 Si at 2.19 to 2.62 Å and 1 N at 2.82 Å. A 3-fold site of N is empty, 2.26 Å from the Si. The two empty sites are 2.81 Å apart. Of the host's other atoms, these have drawn together: Si–Si from 3.05 to 2.40 Å.", "relaxation_energy_eV": {"HSE06": 0.73, "DD-r²SCAN": 0.76, "HISS": 0.78, "r²SCAN": 0.71}, "phonon_energy_meV": {"HSE06": 38, "DD-r²SCAN": 39, "HISS": 38, "r²SCAN": 38}, "Huang_Rhys_factor": {"HSE06": 15.0, "DD-r²SCAN": 16.0, "HISS": 17.0, "r²SCAN": 15.0}}], "electron_capture": {"reaction": "Si_N–v_N(-1) + e⁻ → Si_N–v_N(-2)", "centre": "repulsive", "energy_released_eV": {"HSE06": 2.17, "DD-r²SCAN": 2.64, "HISS": 2.37, "r²SCAN": 1.94}, "Marcus's_barrier_eV": {"HSE06": 0.65, "DD-r²SCAN": 1.07, "HISS": 0.73, "r²SCAN": 0.49}, "emitted_light_eV": {"HSE06": 1.43, "DD-r²SCAN": 1.88, "HISS": 1.59, "r²SCAN": 1.23}, "its_width_at_0_K_eV": {"HSE06": 0.49, "DD-r²SCAN": 0.5, "HISS": 0.5, "r²SCAN": 0.49}, "absorbed_light_that_frees_the_carrier_eV": {"HSE06": 2.95, "DD-r²SCAN": 3.47, "HISS": 3.23, "r²SCAN": 2.7}, "doubts_on_the_cross_section": "With the coupling at Si_N–v_N(-1) instead, HSE06 gives 5.7e-24 cm².", "direct_multiphonon_cross_section_at_300_K_cm²": {"HSE06": 8.1e-23, "DD-r²SCAN": "under 1e-24", "HISS": 1.1e-23, "r²SCAN": 1e-21}, "in_HSE06": {"coupling_eV_per_u½Å": 0.031, "coupling_taken_at": "Si_N–v_N(-2)", "Sommerfeld_factor_at_300_K": 0.0019, "coefficient_at_300_K_cm³_per_s": 1.1e-15, "cross_section_cm²": {"150 K": 5.3e-24, "450 K": 5.2e-22}, "its_activation_energy_near_300_K_eV": 0.11}}, "hole_capture": {"reaction": "Si_N–v_N(-2) + h⁺ → Si_N–v_N(-1)", "centre": "attractive", "energy_released_eV": {"HSE06": 3.6, "DD-r²SCAN": 4.31, "HISS": 4.26, "r²SCAN": 3.05}, "barrier_rests_on_an_extended_curve_in": "HSE06, DD-r²SCAN, HISS and r²SCAN", "barrier_on_the_curves_eV": {"HSE06": "over 2.5", "DD-r²SCAN": "over 2.5", "HISS": "over 2.5", "r²SCAN": "over 2.5"}, "Marcus's_barrier_eV": {"HSE06": "over 2.5", "DD-r²SCAN": "over 2.5", "HISS": "over 2.5", "r²SCAN": 1.83}, "emitted_light_eV": {"HSE06": 2.82, "DD-r²SCAN": 3.48, "HISS": 3.4, "r²SCAN": 2.29}, "its_width_at_0_K_eV": {"HSE06": 0.52, "DD-r²SCAN": 0.54, "HISS": 0.54, "r²SCAN": 0.52}, "absorbed_light_that_frees_the_carrier_eV": {"HSE06": 4.33, "DD-r²SCAN": 5.07, "HISS": 5.04, "r²SCAN": 3.76}, "doubts_on_the_cross_section": "In HSE06 the capture releases over three times its relaxation energy, where one vibration gives far too little, and other routes usually take over. An attractive centre often captures much faster through its hydrogen-like states.", "direct_multiphonon_cross_section_at_300_K_cm²": {"HSE06": "under 1e-24", "DD-r²SCAN": "under 1e-24", "HISS": "under 1e-24", "r²SCAN": 6.4e-24}, "in_HSE06": {"coupling_eV_per_u½Å": 0.028, "coupling_taken_at": "Si_N–v_N(-1)", "Sommerfeld_factor_at_300_K": 41.0}}, "agreement_between_methods": {"the_level_lies": {"in the gap's upper half": "HSE06, DD-r²SCAN, HISS and r²SCAN"}, "the_lower_barrier_on_the_curves_is": {"the electron's": "HSE06, DD-r²SCAN, HISS and r²SCAN"}, "the_electron's_capture_is": {"inverted": "HSE06, DD-r²SCAN, HISS and r²SCAN"}, "the_hole's_capture_is": {"inverted": "HSE06, DD-r²SCAN, HISS and r²SCAN"}, "range_of_λ_among_the_hybrids_as_percent_of_its_mean": 8}, "atoms_in_HSE06": {"orbital_that_takes_the_carrier": "By Löwdin's projections at x = 0.5 and one k-point, which can make like atoms differ, it has 39% on Si4 (mostly p), 9% on Si1 (mostly p), 9% on Si2 (mostly p), 8% on Si6 (mostly p), 6% on Si3 (mostly p) and 5% on N3 (mostly p), and 2% on the half of the atoms that is furthest from the defect.", "bonds_and_near_distances_that_change_most_Å_from_-1_to_-2": ["Si4–Si3 3.080 → 2.769", "Si2–Si3 2.481 → 2.404", "Si3–N5 1.756 → 1.831", "Si4–N2 1.751 → 1.821", "Si2–Si6 3.524 → 3.468", "Si3–N1 1.768 → 1.805", "Si5–Si6 3.359 → 3.324", "Si4–N4 1.762 → 1.797", "Si7–N3 1.716 → 1.686"], "columns": "atom | place at x = 0, in Å from the defect's middle | move to x = 1, in Å | moments at x = 0 and 1, in μB | Bader charges likewise", "nearest_atoms": ["Si1 | 0.27 -0.56 0.38 | 0.04 -0.04 -0.03 | 0.12 0.00 | 1.00 1.03", "Si2 | -0.70 0.45 -1.29 | -0.01 -0.05 -0.02 | 0.08 0.00 | 1.17 1.05", "Si4 | 1.33 1.72 0.69 | 0.00 0.08 -0.16 | 0.31 0.00 | 2.27 1.90", "Si5 | -0.77 0.35 2.09 | 0.05 0.00 -0.05 | 0.02 0.00 | 1.86 1.83", "Si6 | -0.59 -2.59 0.48 | -0.03 0.02 -0.01 | 0.09 0.00 | 1.96 1.81", "N1 | 1.50 3.42 -2.36 | -0.01 0.00 0.01 | 0.00 0.00 | -2.38 -2.38", "N2 | 0.51 1.52 2.22 | 0.02 0.03 -0.08 | 0.03 0.00 | -2.40 -2.40", "N3 | 1.56 3.47 0.58 | 0.03 0.09 0.05 | 0.06 0.00 | -2.38 -2.41", "N4 | 3.00 1.14 0.60 | 0.02 0.01 0.00 | 0.02 0.00 | -2.40 -2.40", "N5 | 0.52 1.25 -3.97 | 0.01 0.00 0.05 | 0.01 0.00 | -2.40 -2.39", "Si7 | 3.15 4.12 0.56 | 0.02 0.04 0.01 | 0.01 0.00 | 3.19 3.19"]}, "curves_in_HSE06": {"columns": "x | Q in u½Å | the cell's energy in eV above its own minimum, of Si_N–v_N(-1) | of Si_N–v_N(-2). Brackets mark a point that the curve leaves out, as one charge's electrons are changing their state there or before it, and a dash one that wasn't obtained.", "points": ["-2.06 | -3.75 | 2.604 | 4.668", "-1.52 | -2.77 | 1.405 | 3.172", "-1.00 | -1.83 | 0.605 | 2.022", "-0.49 | -0.89 | 0.142 | 1.138", "0.00 | 0.00 | 0.000 | 0.527", "0.25 | 0.45 | 0.036 | 0.302", "0.50 | 0.91 | 0.145 | 0.137", "0.75 | 1.36 | 0.326 | 0.035", "1.00 | 1.82 | 0.578 | 0.000", "1.50 | 2.74 | 1.295 | 0.153", "1.99 | 3.62 | 2.227 | 0.622", "2.45 | 4.46 | (3.325) | 1.426", "2.91 | 5.30 | – | 2.632"]}, "repeats": {"HSE06_in_84_sites_at_one_k_point": {"level_above_valence_band_eV": 3.53, "distance_u½Å": 1.68, "relaxation_energies_eV": [0.78, 0.73], "barriers_eV": {"electron": 1.05, "hole": "over 2.5"}, "sum_of_that_cell's_own_two_relaxation_energies_at_those_structures_eV": {"HSE06 in our DFT code": 1.001, "HSE06 in VASP 6.6.1, at 600 eV": 1.003}}}, "host_crystal": {"primitive_cell_Å": ["0.0000 0.0000 -2.9061", "3.8027 -6.5865 0.0000", "-7.6055 0.0000 0.0000"], "supercell_matrix": [[0, 2, 1], [0, 1, -1], [-4, -1, 0]], "nearest_image_Å": 13.2, "means_over_directions_in_r²SCAN": {"optical_permittivity": 4.02, "static_permittivity": 7.75, "mean_longitudinal_optical_phonon_meV": 130}, "masses_of_one_band_and_valley_in_HSE06": {"electron": {"density_of_states": 0.71, "harmonic_mean": 0.47}, "hole": {"density_of_states": 1.0, "harmonic_mean": 0.96}}}, "notes_on_the_results": {"notes_with_values_in_HSE06_unless_they_name_another_method": ["Si_N–v_N(-1) is never the lowest charge (a negative U), by at least 0.02 eV: 0 and -2 are equal at 3.62 eV from the valence band's edge, though their lowest states and its own aren't all on one kind of site."]}, "run_times": ["HSE06 relaxation and search for lower electronic states in our DFT code, 2 runs (167 atoms): 23 to 26 s each on one H200.", "HSE06 relaxation and search for lower electronic states in our DFT code (167 atoms): 20 s on one H100.", "HSE06 in our DFT code: both charges' relaxations, the points of both curves, and the searches for lower electronic states, 2 runs (83 to 167 atoms): 73 to 140 s each on one H200.", "HSE06 relaxation of the perfect supercell, and band edges in the primitive cell, in our DFT code, 2 runs (84 to 168 atoms): 14 to 27 s each on one H200.", "HSE06 electron–phonon couplings with the band edges in our DFT code (167 atoms): 79 s on one H200.", "DD-r²SCAN in our DFT code: both charges' relaxations, the points of both curves, and the searches for lower electronic states (167 atoms): 152 s on one H200.", "DD-r²SCAN relaxation of the perfect supercell, and band edges in the primitive cell, in our DFT code (168 atoms): 17 s on one H200.", "HISS in our DFT code: both charges' relaxations, the points of both curves, and the searches for lower electronic states (167 atoms): 174 s on one H200.", "HISS relaxation of the perfect supercell, and band edges in the primitive cell, in our DFT code (168 atoms): 37 s on one H200.", "r²SCAN in our DFT code: both charges' relaxations, the points of both curves, and the searches for lower electronic states (167 atoms): 274 s on 32 vCPUs (AMD EPYC).", "r²SCAN relaxation of the perfect supercell, and band edges in the primitive cell, in our DFT code (168 atoms): 12 s on 32 vCPUs (AMD EPYC)."]}